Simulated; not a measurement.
{"formula": "Ca4Pd2Ga3", "space_group": "C2/m", "property": "relaxed structure and formation energy", "method": {"name": "r²SCAN", "program": "dft", "known_error": "On alloys and other crystals with few anions or none in our tests, it missed measured formation enthalpies by 0.05 eV per atom and volumes by 1.5% on average. Its competing phases and elements may have used any of our builds. Put on one zero, their energies agreed within 0.13 meV per atom in nine of ten, but about one magnetic run in fifty ended in another state."}, "notes": ["A learned potential took the relaxation's first steps, and DFT finished it. No distortion of lower symmetry was looked for, except any that an order of spins or orbitals brings, so the crystal may be unstable against one.", "The hull is built from a list of measured and predicted phases of these elements, in the same method. Most of those were relaxed by a learned potential and then loosely by DFT, which in a few left the potential's cell as it was.", "In our tests the cohesive energies of 22 transition metals missed by 0.4 eV per atom on average, and a compound carries its elements' errors in proportion.", "The states at the Fermi level are averaged over about 0.1 eV.", "A label such as Ca1 counts that element's sites, in the structure's order.", "The formation energy is relative to fcc Ca, fcc Pd (ferromagnetic in r²SCAN, unlike the real metal; the moments lower that metal by about 10 meV per Pd atom) and α-Ga.", "Our list of phases has no other structure of this formula, so none was compared."], "values": {"formation_energy_eV_per_atom": -0.591, "energy_above_hull_meV_per_atom": 106, "cohesive_energy_eV_per_atom": 3.37, "band_gap_eV": 0.0, "states_at_fermi_level_per_eV_per_atom": 0.44, "unenhanced_sommerfeld_coefficient_mJ_per_K2_per_mol_of_atoms": 1.05, "density_g_per_cm3": 4.5, "volume_Å3_per_atom": 23.89, "magnetic_order": "none", "dimensions_of_bonding": 3, "is_polar": false, "nearest_neighbours_Å": {"Pd–Ga": 2.59, "Ca–Pd": 2.91}, "neighbours": {"Ca1": "3 Pd (2 at 3.04 and 1 at 3.23 Å), 4 Ga (2 at 3.24, 1 at 3.29 and 1 at 3.43 Å) and 5 Ca (2 at 3.57, 1 at 3.58 and 2 at 3.74 Å)", "Ca2": "2 Pd at 2.91 and 3.19 Å, 6 Ga (2 at 3.13, 2 at 3.27 and 2 at 3.31 Å) and 4 Ca (1 at 3.42, 1 at 3.58 and 2 at 3.74 Å)", "Pd": "4 Ga at 2.59 Å and 5 Ca at 2.91 to 3.23 Å", "Ga1": "4 Pd at 2.59 Å, 2 Ga at 2.91 Å and 6 Ca (4 at 3.27 and 2 at 3.43 Å) [distorted icosahedron]", "Ga2": "2 Pd at 2.59 Å (102° apart), 1 Ga at 2.91 Å and 7 Ca at 3.13 to 3.31 Å"}, "shortest_distances_of_other_pairs_Å": {"Pd–Pd": 3.26}, "lowest_mixture_of_other_formulas": [{"formula": "Ca3Pd2Ga2", "space_group": "Pbcm", "share_of_atoms": 0.778, "formation_energy_eV_per_atom": -0.744, "structure_is_from": "the Materials Project"}, {"formula": "CaGa", "space_group": "Cmcm", "share_of_atoms": 0.222, "formation_energy_eV_per_atom": -0.534, "structure_is_from": "the Materials Project"}], "energy_above_that_mixture_meV_per_atom": 106}, "structure": {"cell": {"a": 15.762, "b": 4.018, "c": 7.19, "beta": 109.18}, "sites": [["Ca", "4i", 0.2303, 0, 0.1871], ["Ca", "4i", 0.4235, 0, 0.6227], ["Pd", "4i", 0.4071, 0, 0.0536], ["Ga", "2a", 0, 0, 0], ["Ga", "4i", 0.0997, 0, 0.7237]], "relaxed_in": "r²SCAN", "before_relaxation": {"source": "a calculated one from the Alexandria database", "space_group": "C2/m", "cell": {"a": 15.643, "b": 4.119, "c": 7.148, "beta": 108.83}, "sites": [["Ca", "4i", 0.2296, 0, 0.1851], ["Ca", "4i", 0.4218, 0, 0.6243], ["Pd", "4i", 0.4071, 0, 0.0566], ["Ga", "2a", 0, 0, 0], ["Ga", "4i", 0.1003, 0, 0.7179]]}}, "notes_on_the_results": {"notes": ["No moments survive from a start with parallel spins."]}, "run_times": {"relaxation_and_ground_state": ["The learned potential PET-MAD, first guess at the structure, which DFT may not use (9 atoms): 11 s on 4 vCPUs (AMD EPYC).", "r²SCAN single point, 2 runs (9 atoms): 15 s (160 k-points, light settings) and 28 s (48 k-points, spin-polarised) on 4 vCPUs (Intel Xeon).", "r²SCAN single point, 2 runs (9 atoms): 8 s (160 k-points, spin-polarised, light settings) and 9 s (432 k-points) on 16 vCPUs (AMD EPYC).", "r²SCAN relaxation, 2 runs (9 atoms): 11 s (200 k-points, 5 steps) and 23 s (432 k-points, 8 steps) on 16 vCPUs (AMD EPYC).", "r²SCAN single point with band energies (9 atoms, 225 k-points, bands at 282 k-points): 8 s on 16 vCPUs (AMD EPYC).", "Together these used 19 vCPU-minutes."]}}